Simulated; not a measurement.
{"formula": "Ge2Nb2O7", "space_group": "P2_1", "property": "effective masses", "method": {"name": "r²SCAN without spin–orbit coupling or phonons, as the bare bands' conductivity masses, averaged over each edge's carriers at 300 K", "program": "The DFT code and BoltzTraP2 26.3.1", "known_error": "We have no test on bands as narrow as its holes', whose masses depend strongly on the functional, and whose real carriers often hop as small polarons, while in our tests the electrons' masses of 12 semiconductors were 8% off HSE06's."}, "notes": ["A carrier's mass is the harmonic mean over directions.", "The distance to the next band is the least at one k-point, among the states within 0.1 eV of the edge.", "A density-of-states mass gives the effective density of states at 300 K, and can lie under the conductivity mass where a band isn't parabolic.", "Coordinates of k are in the reciprocal axes of the conventional cell.", "The remaining notes are on the crystal's structure and ground state.", "The gap in r²SCAN is typically 20 to 30% too narrow, by our tests."], "values": {"electron_mass_mₑ": 2.2, "electron_masses_by_direction_mₑ": {"along a": 0.9, "along b": 5.2, "normal to the ab plane": 21}, "electron_density_of_states_mass_mₑ": 2.8, "effective_density_of_conduction_states_at_300_K_per_cm3": 1.2e+20, "conduction_bottom_at": "zone-boundary point k = (0, 0, 0.5)", "distance_to_the_next_conduction_band_eV": 0.11, "hole_mass_mₑ": 3.4, "hole_masses_by_direction_mₑ": {"along b": 2.2, "normal to the bc plane": 2.9, "along c": 13}, "hole_density_of_states_mass_mₑ": 3.0, "effective_density_of_valence_states_at_300_K_per_cm3": 1.3e+20, "valence_top_at": "Γ", "distance_to_the_next_valence_band_eV": 0.2}, "structure": {"cell": {"a": 7.908, "b": 5.698, "c": 13.452, "beta": 95.82}, "sites": [["Ge", "2a", 0.0774, 0, 0.0715], ["Ge", "2a", 0.1923, 0.6102, 0.3586], ["Ge", "2a", 0.3247, 0.1286, 0.5958], ["Ge", "2a", 0.3538, 0.5101, 0.9293], ["Nb", "2a", 0.0302, 0.5525, 0.6111], ["Nb", "2a", 0.088, 0.0291, 0.8146], ["Nb", "2a", 0.4249, 0.5402, 0.1739], ["Nb", "2a", 0.4659, 0.0509, 0.3753], ["O", "2a", 0.0007, 0.2704, 0.487], ["O", "2a", 0.0365, 0.7366, 0.7253], ["O", "2a", 0.0373, 0.2161, 0.6887], ["O", "2a", 0.0429, 0.8585, 0.9389], ["O", "2a", 0.117, 0.3212, 0.8929], ["O", "2a", 0.1957, 0.5865, 0.21], ["O", "2a", 0.2236, 0.9557, 0.3818], ["O", "2a", 0.276, 0.4787, 0.6078], ["O", "2a", 0.3141, 0.9937, 0.8087], ["O", "2a", 0.3675, 0.3721, 0.0581], ["O", "2a", 0.4493, 0.2485, 0.2711], ["O", "2a", 0.4638, 0.2357, 0.4909], ["O", "2a", 0.4762, 0.8125, 0.1086], ["O", "2a", 0.4804, 0.725, 0.3167]], "relaxed_in": "r²SCAN", "starting_structure": "a calculated one from the Alexandria database"}, "ground_state": {"method": "r²SCAN", "program": "dft", "energy_above_hull_meV_per_atom": 125, "magnetic_order": "none"}, "run_times": {"this_property": ["r²SCAN single point with band energies, 5 runs (44 atoms, 18 k-points): from 25 s (bands at 35 k-points) to 3.3 min (bands at 320 k-points) on 16 vCPUs (AMD EPYC), summing to 10 min.", "BoltzTraP2, band interpolation and Boltzmann transport (44 atoms, 9 bands, 282 irreducible k-points): 4 s on 4 vCPUs (Intel Xeon).", "Together these used 2.7 vCPU-hours."]}}